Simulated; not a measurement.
{"formula": "RhAs", "space_group": "Pnma", "property": "relaxed structure and formation energy", "method": {"name": "r²SCAN", "program": "dft", "known_error": "On compounds other than oxides and halides in our tests, it missed measured formation enthalpies by 0.06 eV per atom and volumes by 1.6% on average. Its competing phases and elements may have used any of our builds. Put on one zero, their energies agreed within 0.13 meV per atom in nine of ten, but about one magnetic run in fifty ended in another state."}, "notes": ["The hull is built from a list of measured and predicted phases of these elements, in the same method. Most of those were relaxed by a learned potential and then loosely by DFT, which in a few left the potential's cell as it was.", "In our tests the cohesive energies of 22 transition metals missed by 0.4 eV per atom on average, and a compound carries its elements' errors in proportion.", "The states at the Fermi level are averaged over about 0.1 eV.", "The formation energy is relative to fcc Rh and black As (not its usual form)."], "structure": {"cell": {"a": 5.674, "b": 3.614, "c": 6.091}, "sites": [["Rh", "4c", -0.0009, 0.25, 0.1953], ["As", "4c", 0.1968, 0.25, 0.5861]], "relaxed_in": "r²SCAN", "before_relaxation": {"source": "a measured one from the Crystallography Open Database", "space_group": "Pnma", "cell": {"a": 5.62, "b": 3.58, "c": 6}, "sites": [["Rh", "4c", 0.05, 0.25, 0.21], ["As", "4c", 0.21, 0.25, 0.58]]}}, "values": {"formation_energy_eV_per_atom": -0.523, "energy_above_hull_meV_per_atom": 23, "cohesive_energy_eV_per_atom": 4.68, "band_gap_eV": 0.0, "states_at_fermi_level_per_eV_per_atom": 0.43, "unenhanced_sommerfeld_coefficient_mJ_per_K2_per_mol_of_atoms": 1.01, "density_g_per_cm3": 9.46, "volume_Å3_per_atom": 15.61, "magnetic_order": "none", "dimensions_of_bonding": 3, "is_polar": false, "nearest_neighbours_Å": {"Rh–As": 2.42}, "neighbours": {"Rh": "6 As at 2.42 to 2.63 Å and 4 Rh (2 at 2.91 and 2 at 2.99 Å) [RhAs₆ octahedron, angles 73 to 107°]", "As": "6 Rh at 2.42 to 2.63 Å"}, "lowest_mixture_of_other_formulas": [{"formula": "RhAs2", "space_group": "P2_1/c", "share_of_atoms": 0.5, "formation_energy_eV_per_atom": -0.568, "structure_is_from": "the Materials Project"}, {"formula": "Rh2As", "space_group": "Fm-3m", "share_of_atoms": 0.5, "formation_energy_eV_per_atom": -0.525, "structure_is_from": "the Materials Project"}], "energy_above_that_mixture_meV_per_atom": 23}, "measured": ["Measured at an unlisted temperature: a = 5.620 Å, b = 3.580 Å and c = 6.000 Å (Heyding and Calvert, Canadian Journal of Chemistry 39, 955, 1961; COD 9017395). The relaxed volume is 3.5% larger. In the measured cell, the relaxed fractional coordinates put every atom within 0.30 Å of its measured place.", "Measured: band gap 0 eV (B31, a metal, no gap).", "Measured: density 9.72 g/cm³ (cherepanovite).", "Measured: density 9.72 g/cm³ (cherepanovite, natural mineral with minor Ru, Pt, Ni, calculated from X-ray cell).", "Measured: volume 15.09 Å³/atom (diffraction)."], "notes_on_the_results": {"notes": ["DFT reaches this structure both by itself and after a learned potential has taken the relaxation's first steps. No distortion of lower symmetry was looked for, except any that an order of spins or orbitals brings, so the crystal may be unstable against one.", "Through its 6 As, Rh shares faces with 2 Rh, edges with 6 Rh, and corners with 12 Rh (Rh–As–Rh 121 to 134°).", "Learned potentials relaxed some other structures of this formula and put them higher, and DFT didn't calculate them. The nearest is in space group P6_3/mmc, and is estimated to lie about 65 meV per atom higher.", "The relaxed crystal is itself among the listed phases, one from the Materials Project, and the Materials Project or the COD lists a sample in its space group.", "No lower state came from starting with parallel spins."]}, "run_times": {"relaxation_and_ground_state": ["r²SCAN single point, 6 runs (8 atoms): from 8 s (72 k-points, spin-polarised) to 21 s (672 k-points) on 4 vCPUs (AMD EPYC), summing to 77 s.", "r²SCAN relaxation, 2 runs (8 atoms): 9 s (320 k-points, 5 steps) and 12 s (672 k-points, 4 steps) on 16 vCPUs (AMD EPYC).", "r²SCAN relaxation (8 atoms, 128 k-points, 7 steps): 16 s on 4 vCPUs (AMD EPYC).", "r²SCAN single point with band energies (8 atoms, 350 k-points, bands at 310 k-points): 10 s on 16 vCPUs (AMD EPYC).", "Together these used 14 vCPU-minutes."]}}